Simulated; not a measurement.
{"formula": "Ca4CdF10", "space_group": "R-3m", "property": "Bader charges", "method": {"name": "r²SCAN, with Bader's analysis of the density", "program": "our DFT code", "known_error": "In our tests on over 100 crystals, our DFT code's and VASP's mean charges of an element differed by 0.01 e in the median, and by about 0.3 e at most, in perchlorates, where our DFT code's match a calculation with all the electrons."}, "notes": ["Sites are numbered by element in the order of the structure's list, and are given only where an element's atoms differ by 0.05 e or more.", "A Bader charge is not an oxidation state: in a salt it's usually smaller, and in an alloy it also counts how the atoms share the space.", "Our own script averages the atoms' charges, and gives any maximum of the density on a bond between two like atoms of a non-metal or metalloid to those atoms.", "The remaining notes are on the crystal's structure and ground state.", "The gap of a halide in r²SCAN is typically 25 to 35% too narrow, by our tests."], "structure": {"cell": {"a": 3.838, "c": 47.046}, "sites": [["Ca", "6c", 0, 0, 0.2001], ["Ca", "6c", 0, 0, 0.3996], ["Cd", "3a", 0, 0, 0], ["F", "6c", 0, 0, 0.0496], ["F", "6c", 0, 0, 0.15], ["F", "6c", 0, 0, 0.2502], ["F", "6c", 0, 0, 0.3497], ["F", "6c", 0, 0, 0.4498]], "relaxed_in": "r²SCAN", "starting_structure": "a calculated one from the Alexandria database"}, "values": {"mean_charges_e": {"Ca": 1.69, "Cd": 1.53, "F": -0.83}, "charges_of_unlike_sites_e": {"F1": -0.83, "F2": -0.85, "F3": -0.85, "F4": -0.79, "F5": -0.85}, "mean_basin_volumes_Å3": {"Ca": 11.3, "Cd": 13.8, "F": 14.1}}, "ground_state": {"method": "r²SCAN", "program": "our DFT code", "energy_above_hull_meV_per_atom": 1, "magnetic_order": "none"}, "run_times": {"this_property": ["Our DFT code, r²SCAN single point with Bader charges (15 atoms, 200 k-points): 13 s on 4 vCPUs (Intel Xeon)."]}}